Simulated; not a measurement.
{"series": "A free film of polar orthorhombic (Pca2₁) HfO2 with (111) faces, 5 layers of cations thick, at its crystal's own lattice, with n × (OH⁻ added on the polarisation's positive face and H⁺ added on its negative one) in the cell", "what_changes": "the number n", "about": "These values are gathered from the members' own records, and the series may have further members that aren't given here. A pair of members is compared in the methods that have both. The methods disagree on it if two put it in opposite orders, each by more than any stated margin, and it's otherwise too close to tell if one is within that margin. Signs are counted likewise. A percentage is null where the mean size is within the margin. Agreement between methods doesn't show that they're right.", "quantities": [{"quantity": "the film's energy over the compound's usual crystal, against free H2O at 0 K, in meV per cation", "methods_and_checks": ["Single points, in VASP unless another code is named, on r²SCAN+rVV10 structures that the learned potential PET-MAD searched, at 0 K with static nuclei. One-shot HSE06 is HSE06's energy and levels on r²SCAN+rVV10's orbitals, without self-consistency. It hasn't been checked against measurements. A search with twice the effort, from another seed, found a lower form, by over 0.02 J/m², in 3 of 34 films with an ending or moved ions that keep their phase. The largest gain was 0.09 J/m², or 8% of their mean surface energy. The records give the forms so found, but a film with no such start may have missed as much."], "members": [{"member": "n = 1", "r²SCAN+rVV10": 404.6, "r²SCAN": 359.1, "PBEsol": 340.1, "LDA": 376.5, "one-shot HSE06": 344.5}, {"member": "n = 2", "note": "It has left its phase, as it was cut.", "r²SCAN+rVV10": 324.4, "r²SCAN": 295.3, "PBEsol": 274.3, "LDA": 282.9, "one-shot HSE06": 299.0}], "agreement": {"margin": 3.0, "all methods": {"on_each_member's_sign": {"agree": 2, "disagree": 0}, "on_each_pair's_order": {"agree": 1, "disagree": 0}}, "r²SCAN against r²SCAN+rVV10": {"on_each_member's_sign": {"agree": 2, "disagree": 0}, "on_each_pair's_order": {"agree": 1, "disagree": 0}, "mean_difference": -37.3, "mean_absolute_difference_as_percent_of_the_mean_size": 10.2, "mean_absolute_difference_in_changes_between_members_as_percent_of_their_mean_size": 20.4}, "PBEsol against r²SCAN+rVV10": {"on_each_member's_sign": {"agree": 2, "disagree": 0}, "on_each_pair's_order": {"agree": 1, "disagree": 0}, "mean_difference": -57.3, "mean_absolute_difference_as_percent_of_the_mean_size": 15.7, "mean_absolute_difference_in_changes_between_members_as_percent_of_their_mean_size": 18.0}, "LDA against r²SCAN+rVV10": {"on_each_member's_sign": {"agree": 2, "disagree": 0}, "on_each_pair's_order": {"agree": 1, "disagree": 0}, "mean_difference": -34.8, "mean_absolute_difference_as_percent_of_the_mean_size": 9.5, "mean_absolute_difference_in_changes_between_members_as_percent_of_their_mean_size": 16.7}, "one-shot HSE06 against r²SCAN+rVV10": {"on_each_member's_sign": {"agree": 2, "disagree": 0}, "on_each_pair's_order": {"agree": 1, "disagree": 0}, "mean_difference": -42.8, "mean_absolute_difference_as_percent_of_the_mean_size": 11.7, "mean_absolute_difference_in_changes_between_members_as_percent_of_their_mean_size": 43.3}}}, {"quantity": "the film's gap, in eV", "methods_and_checks": ["Single points, in VASP unless another code is named, on r²SCAN+rVV10 structures that the learned potential PET-MAD searched, at 0 K with static nuclei. One-shot HSE06 is HSE06's energy and levels on r²SCAN+rVV10's orbitals, without self-consistency. The crystals' ionisation energies in HSE06, one-shot or self-consistent, against 9 from photoemission on oxides and GaN: 7% off on average (our mark is 10%), and 3 are too large in size; the changes between them are 71% off (mark 50%), and 24 of 27 go the right way. This missed our marks. A search with twice the effort, from another seed, found a lower form, by over 0.02 J/m², in 3 of 34 films with an ending or moved ions that keep their phase. The largest gain was 0.09 J/m², or 8% of their mean surface energy. The records give the forms so found, but a film with no such start may have missed as much. With hydrogen on the faces, the levels depend on which of several nearly tied arrangements is lowest. In 33 of our first 94 watered films with several forms, those within 0.1 eV of each other differed by over 0.5 eV in the vacuum's step, and by up to 1.9 eV, or 30% of an ionisation energy. One-shot gaps are wider than self-consistent ones by 10% in TiO2, 32% in CeO2, and within 5% of them in our other compounds that had both."], "members": [{"member": "n = 1", "r²SCAN+rVV10": 4.45, "one-shot HSE06": 5.69}, {"member": "n = 2", "note": "It has left its phase, as it was cut.", "r²SCAN+rVV10": 4.53, "one-shot HSE06": 5.43}], "agreement": {"margin": 0.05, "one-shot HSE06 against r²SCAN+rVV10": {"on_each_member's_sign": {"agree": 2, "disagree": 0}, "on_each_pair's_order": {"agree": 0, "disagree": 1}, "mean_difference": 1.07, "mean_absolute_difference_as_percent_of_the_mean_size": 23.8, "mean_absolute_difference_in_changes_between_members_as_percent_of_their_mean_size": 425.0}}}, {"quantity": "the energy of the change from the bare film, against free H2O at 0 K, in eV for each pair of charges", "methods_and_checks": ["Single points, in VASP unless another code is named, on r²SCAN+rVV10 structures that the learned potential PET-MAD searched, at 0 K with static nuclei. One-shot HSE06 is HSE06's energy and levels on r²SCAN+rVV10's orbitals, without self-consistency. It hasn't been checked against measurements. A search with twice the effort, from another seed, found a lower form, by over 0.02 J/m², in 3 of 34 films with an ending or moved ions that keep their phase. The largest gain was 0.09 J/m², or 8% of their mean surface energy. The records give the forms so found, but a film with no such start may have missed as much."], "members": [{"member": "n = 1", "r²SCAN+rVV10": -2.69, "r²SCAN": -2.473, "PBEsol": -2.371, "LDA": -2.797, "one-shot HSE06": -2.154}, {"member": "n = 2", "note": "It has left its phase, as it was cut.", "r²SCAN+rVV10": -2.147, "r²SCAN": -1.874, "PBEsol": -1.843, "LDA": -2.336, "one-shot HSE06": -1.533}], "agreement": {"margin": 0.03, "all methods": {"on_each_member's_sign": {"agree": 2, "disagree": 0}, "on_each_pair's_order": {"agree": 1, "disagree": 0}}, "r²SCAN against r²SCAN+rVV10": {"on_each_member's_sign": {"agree": 2, "disagree": 0}, "on_each_pair's_order": {"agree": 1, "disagree": 0}, "mean_difference": 0.245, "mean_absolute_difference_as_percent_of_the_mean_size": 10.1, "mean_absolute_difference_in_changes_between_members_as_percent_of_their_mean_size": 10.3}, "PBEsol against r²SCAN+rVV10": {"on_each_member's_sign": {"agree": 2, "disagree": 0}, "on_each_pair's_order": {"agree": 1, "disagree": 0}, "mean_difference": 0.311, "mean_absolute_difference_as_percent_of_the_mean_size": 12.9, "mean_absolute_difference_in_changes_between_members_as_percent_of_their_mean_size": 2.8}, "LDA against r²SCAN+rVV10": {"on_each_member's_sign": {"agree": 2, "disagree": 0}, "on_each_pair's_order": {"agree": 1, "disagree": 0}, "mean_difference": -0.148, "mean_absolute_difference_as_percent_of_the_mean_size": 6.1, "mean_absolute_difference_in_changes_between_members_as_percent_of_their_mean_size": 15.1}, "one-shot HSE06 against r²SCAN+rVV10": {"on_each_member's_sign": {"agree": 2, "disagree": 0}, "on_each_pair's_order": {"agree": 1, "disagree": 0}, "mean_difference": 0.575, "mean_absolute_difference_as_percent_of_the_mean_size": 23.8, "mean_absolute_difference_in_changes_between_members_as_percent_of_their_mean_size": 14.4}}}, {"quantity": "the vacuum's level beside the polarisation's negative face, over that beside its positive one, in eV", "methods_and_checks": ["Single points, in VASP unless another code is named, on r²SCAN+rVV10 structures that the learned potential PET-MAD searched, at 0 K with static nuclei. One-shot HSE06 is HSE06's energy and levels on r²SCAN+rVV10's orbitals, without self-consistency. It hasn't been checked against measurements. A search with twice the effort, from another seed, found a lower form, by over 0.02 J/m², in 3 of 34 films with an ending or moved ions that keep their phase. The largest gain was 0.09 J/m², or 8% of their mean surface energy. The records give the forms so found, but a film with no such start may have missed as much. With hydrogen on the faces, the levels depend on which of several nearly tied arrangements is lowest. In 33 of our first 94 watered films with several forms, those within 0.1 eV of each other differed by over 0.5 eV in the vacuum's step, and by up to 1.9 eV, or 30% of an ionisation energy."], "members": [{"member": "n = 1", "r²SCAN+rVV10": -0.48, "r²SCAN": -0.48, "PBEsol": -0.45, "LDA": -0.44}, {"member": "n = 2", "note": "It has left its phase, as it was cut.", "r²SCAN+rVV10": -0.07, "r²SCAN": -0.07, "PBEsol": -0.06, "LDA": -0.06}], "agreement": {"margin": 0.05, "all methods": {"on_each_member's_sign": {"agree": 2, "disagree": 0}, "on_each_pair's_order": {"agree": 1, "disagree": 0}}, "r²SCAN against r²SCAN+rVV10": {"on_each_member's_sign": {"agree": 2, "disagree": 0}, "on_each_pair's_order": {"agree": 1, "disagree": 0}, "mean_difference": 0.0, "mean_absolute_difference_as_percent_of_the_mean_size": 0.0, "mean_absolute_difference_in_changes_between_members_as_percent_of_their_mean_size": 0.0}, "PBEsol against r²SCAN+rVV10": {"on_each_member's_sign": {"agree": 2, "disagree": 0}, "on_each_pair's_order": {"agree": 1, "disagree": 0}, "mean_difference": 0.02, "mean_absolute_difference_as_percent_of_the_mean_size": 7.3, "mean_absolute_difference_in_changes_between_members_as_percent_of_their_mean_size": 4.9}, "LDA against r²SCAN+rVV10": {"on_each_member's_sign": {"agree": 2, "disagree": 0}, "on_each_pair's_order": {"agree": 1, "disagree": 0}, "mean_difference": 0.025, "mean_absolute_difference_as_percent_of_the_mean_size": 9.1, "mean_absolute_difference_in_changes_between_members_as_percent_of_their_mean_size": 7.3}}}]}